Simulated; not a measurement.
{"formula": "BN", "space_group": "P6_3/mmc", "property": "lattice thermal conductivity", "of": {"temperature_K": 600}, "method": {"name": "the phonons' Boltzmann equation with three-phonon, four-phonon and isotope scattering, and wave-like tunnelling between branches, on forces from r²SCAN+rVV10", "program": "The DFT code, phono3py 4.13 and FourPhonon 1.3, with our own scripts for the force constants", "known_error": "In our test of r²SCAN+rVV10 near 300 K on 14 crystals of layers or chains, and none of molecules, it was typically a factor of 1.4 from the measured value, and mostly too high."}, "notes": ["The conductivity is a mean over directions, for the perfect lattice as it is at 0 K, whether or not that survives to this temperature.", "The force constants were fitted to the forces in 84 randomly displaced supercells, with Born charges found by perturbation theory with r²SCAN.", "Across weak bonds the value is the least sure: in three layered crystals, other random supercells moved it by 11 to 24%, and the ratio of the best direction to the worst by up to 37%.", "The strongest bonds set the cubic forces' share, which says little of a loosely held atom.", "The carriers' medians are weighted by the heat that each mode carries, and that of the free path needn't be the product of the other two. These medians follow whichever modes still carry the heat, so more scattering can raise them.", "The carriers' speed along a direction is only its part that way, and the figures that name no direction are of the mean.", "Branches are counted from the lowest at each wavevector.", "The phonons' mesh has 3,969 wavevectors, and a listed mode's share of the heat is that of all its equivalent wavevectors together. The modes nearest Γ also stand for the longer waves that the mesh misses, so their shares, and those of the lowest frequencies, depend on the mesh. The four-phonon rates are sampled at random, so the lifetime and share of a mode that is scattered mostly that way can be far off.", "The grains' walls are taken to scatter every phonon.", "Wavevectors q are in the reciprocal axes of the conventional cell.", "The remaining notes are on the crystal's structure and ground state.", "The gap in r²SCAN+rVV10 is typically 20 to 30% too narrow, by our tests."], "structure": {"cell": {"a": 2.501, "c": 6.525}, "sites": [["B", "2c", "1/3", "2/3", 0.25], ["N", "2d", "1/3", "2/3", 0.75]], "relaxed_in": "r²SCAN+rVV10", "starting_structure": "a measured one from the Crystallography Open Database"}, "values": {"conductivity_W_per_m_K": 120, "conductivity_by_axis_W_per_m_K": {"a": 180, "b": 180, "c": 3.7}, "isotopically_pure_conductivity_W_per_m_K": 140, "conductivity_in_100_nm_grains_W_per_m_K": 89, "lattice_thermal_diffusivity_mm2_per_s": 37, "isochoric_heat_capacity_MJ_per_m3_K": 3.3, "heat_carriers": {"median_free_path_nm": 31, "median_speed_km_per_s": 11, "median_lifetime_ps": 2.6, "percent_of_heat_capacity_that_carries_half_the_heat": 8.5}, "heat_carriers_along_the_best_direction": {"median_speed_km_per_s": 9.8, "median_lifetime_ps": 2.6, "percent_of_heat_capacity_that_carries_half_the_heat": 5.3}, "heat_carriers_along_the_worst_direction": {"median_speed_km_per_s": 2.5, "median_lifetime_ps": 2.9, "percent_of_heat_capacity_that_carries_half_the_heat": 0.74}, "frequency_below_which_heat_is_carried_cm-1": {"50%": 583, "90%": 835}, "percent_of_heat_by_frequency_cm-1": {"0 to 200": 23, "200 to 400": 19, "400 to 600": 11, "600 to 800": 33, "800 to 1000": 8, "1000 to 1200": 4, "over 1200": 1}, "percent_of_heat_by_branch": {"1": 5, "2": 6, "3": 18, "4": 18, "5": 19, "6": 19, "7 to 12": 14}, "modes_that_carry_the_most_heat": [{"branch": 4, "at": "q = (1/21, 0, 4/9)", "equivalent_wavevectors": 12, "frequency_cm-1": 100, "speed_km_per_s": 11, "lifetime_ps": 30, "percent_of_heat": 1.3}, {"branch": 3, "at": "q = (1/21, 0, 1/3)", "equivalent_wavevectors": 12, "frequency_cm-1": 102, "speed_km_per_s": 11, "lifetime_ps": 30, "percent_of_heat": 1.2}, {"branch": 2, "at": "q = (1/21, 0, 1/9)", "equivalent_wavevectors": 12, "frequency_cm-1": 90, "speed_km_per_s": 12, "lifetime_ps": 13, "percent_of_heat": 0.9}, {"branch": 6, "at": "q = (1/21, 0, 1/9)", "equivalent_wavevectors": 12, "frequency_cm-1": 156, "speed_km_per_s": 19, "lifetime_ps": 7.2, "percent_of_heat": 0.9}, {"branch": 3, "at": "q = (1/21, 0, 2/9)", "equivalent_wavevectors": 12, "frequency_cm-1": 104, "speed_km_per_s": 11, "lifetime_ps": 21, "percent_of_heat": 0.8}, {"branch": 2, "at": "q = (1/21, 0, 4/9)", "equivalent_wavevectors": 12, "frequency_cm-1": 97, "speed_km_per_s": 11, "lifetime_ps": 17, "percent_of_heat": 0.7}, {"branch": 5, "at": "q = (1/21, 0, 1/9)", "equivalent_wavevectors": 12, "frequency_cm-1": 144, "speed_km_per_s": 20, "lifetime_ps": 4.0, "percent_of_heat": 0.7}, {"branch": 2, "at": "q = (1/21, 0, 0)", "equivalent_wavevectors": 6, "frequency_cm-1": 90, "speed_km_per_s": 12, "lifetime_ps": 16, "percent_of_heat": 0.7}], "heat_capacity_weighted_anharmonic_linewidth_percent_of_frequency": 0.93, "cubic_forces_at_classical_thermal_displacements_percent_of_harmonic": 13, "four_phonon_percent_of_heat_carrying_phonons_scattering": 15, "tunnelling_percent_of_conductivity": 0}, "measured": ["The measured thermal conductivity of the lattice is 4.8 W/(m K), along c, at room temperature, by time-domain thermoreflectance, on a single crystal (Jiang et al., arXiv:1805.00564, 2018).", "The measured thermal conductivity of the lattice is 420 W/(m K), in the basal plane, at room temperature, by time-domain thermoreflectance, on a single crystal (Jiang et al., arXiv:1805.00564, 2018).", "Defects scatter too, so a real sample's value tends to lie below a perfect crystal's."], "ground_state": {"method": "r²SCAN+rVV10", "program": "dft", "energy_above_hull_meV_per_atom": 0, "magnetic_order": "none"}, "notes_on_the_results": {"notes": ["The conductivity would be 30% higher without four-phonon scattering, and 9% lower in the relaxation-time approximation.", "A separate calculation of its harmonic spectrum, by frozen waves, found no imaginary mode at its own wavevectors."]}, "run_times": {"this_property": ["Drawing of randomly displaced supercells: 1 s on 4 vCPUs (AMD EPYC).", "r²SCAN+rVV10 single point, 84 runs: from 8 s (16 atoms, 18 k-points) to 37 s (32 atoms, 15 k-points) on 4 vCPUs, summing to 28 min.", "r²SCAN+rVV10 single point, 4 runs (32 atoms, 24 k-points): 6 to 9 s each on 16 vCPUs (AMD EPYC), summing to 31 s.", "r²SCAN DFPT permittivity and Born charges with their ground state (4 atoms, 324 k-points, 400-point k-mesh for the field's response in a reduced basis): 14 s on 4 vCPUs (AMD EPYC).", "phono3py and FourPhonon, phonon Boltzmann transport with three-phonon scattering and randomly sampled four-phonon processes, after a fit of force constants to given forces (4 atoms, 3,969 three-phonon q-points): 4.2 min on 16 vCPUs (AMD EPYC).", "Together these used 3.1 vCPU-hours."]}}